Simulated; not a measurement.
{"formula": "Y2Cu4GaSi3", "space_group": "P-4m2", "property": "electric field gradients and quadrupole couplings", "method": {"name": "r²SCAN", "program": "dft", "known_error": "In our tests on 74 crystals, 83 quadrupole couplings of various elements lay typically 10% from the measured ones, and within 25% four times in five, though small ones can be far off."}, "notes": ["The gradients are for atoms at rest. Vzz is the tensor's principal value of largest size. A coupling is the size of eQVzz/h, for the isotope's tabulated quadrupole moment Q (Stone, IAEA, INDC(NDS)-0833, 2021). A site's number counts its element's sites in the structure's order."], "caution": "Some of these results are doubtful; see the notes after them.", "values": {"sites": {"Y": {"Vzz_1e21_V_per_m2": 4.19, "asymmetry": 0.33}, "Cu1": {"Vzz_1e21_V_per_m2": -0.86, "asymmetry": 0.0, "Vzz_axis": "along c", "isotope": "63Cu", "quadrupole_coupling_size_MHz": 4.6, "highest_NQR_line_MHz": 2.3}, "Cu2": {"Vzz_1e21_V_per_m2": -0.99, "asymmetry": 0.0, "Vzz_axis": "along c", "isotope": "63Cu", "quadrupole_coupling_size_MHz": 5.26, "highest_NQR_line_MHz": 2.63}, "Cu3": {"Vzz_1e21_V_per_m2": -1.34, "asymmetry": 0.31, "Vzz_axis": "along c (towards a neighbouring Si)", "isotope": "63Cu", "quadrupole_coupling_size_MHz": 7.14, "highest_NQR_line_MHz": 3.63}, "Ga": {"Vzz_1e21_V_per_m2": -7.3, "asymmetry": 0.0, "isotope": "69Ga", "quadrupole_coupling_size_MHz": 30.2, "highest_NQR_line_MHz": 15.1}, "Si1": {"Vzz_1e21_V_per_m2": -3.33, "asymmetry": 0.0}, "Si2": {"Vzz_1e21_V_per_m2": -0.15, "asymmetry": 0.58}}}, "structure": {"cell": {"a": 3.958, "c": 10.09}, "sites": [["Y", "2g", 0, 0.5, 0.2428], ["Cu", "1a", 0, 0, 0], ["Cu", "1b", 0.5, 0.5, 0], ["Cu", "2g", 0, 0.5, 0.6389], ["Ga", "1c", 0.5, 0.5, 0.5], ["Si", "1d", 0, 0, 0.5], ["Si", "2g", 0, 0.5, 0.8686]], "relaxed_in": "r²SCAN", "starting_structure": "a calculated one from the Alexandria database"}, "ground_state": {"method": "r²SCAN", "program": "dft", "energy_above_hull_meV_per_atom": 21, "magnetic_order": "none"}, "notes_on_the_results": {"notes": ["By Löwdin's projections, Cu1's d orbitals hold 9.68 electrons, and dxy + dx²−y² − (dxz + dyz)/2 − dz² is +0.02, with z along the axis of Vzz; Cu2's d orbitals hold 9.68 electrons, and dxy + dx²−y² − (dxz + dyz)/2 − dz² is +0.02, with z along the axis of Vzz; Cu3's d orbitals hold 9.67 electrons, and dxy + dx²−y² − (dxz + dyz)/2 − dz² is +0.01, with z along the axis of Vzz. These counts move charge from anions to cations, so they compare only between sites with like neighbours, and to about 0.03 electron. A positive imbalance makes Vzz more positive, but uneven p orbitals, which aren't counted, often outweigh it.", "At Y, Ga, Si1 and Si2, a coarser mesh of k-points may change the gradient by up to a quarter, or by 0.04 × 10²¹ V/m² where it is small."]}, "run_times": {"this_property": ["r²SCAN single point with electric field gradients (10 atoms, 2,560 k-points): 24 s on 16 vCPUs (AMD EPYC).", "r²SCAN single point with electric field gradients (10 atoms, 1,152 k-points): 69 s on 4 vCPUs (AMD EPYC).", "r²SCAN single point (10 atoms, 588 k-points): 45 s on 4 vCPUs (AMD EPYC).", "Together these used 14 vCPU-minutes."]}}